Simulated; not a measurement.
{"formula": "MgMn5O7F", "space_group": "R3m", "property": "electronic permittivity and Born charges", "method": {"name": "HSE06 perturbation theory, with the ions held, on the structure from r²SCAN+U (U = 1.7 eV on Mn), in its magnetic order", "program": "dft", "known_error": "In our tests of HSE06 on 15 magnetic insulators, beside four in which it gave no value or didn't finish, the electronic permittivity was typically 6% from the measured one, and no crystal's mean error was much over 10%, except in two compounds of Eu, whose values were 20 and 51% too high."}, "notes": ["The indices and the reflectance, at normal incidence, hold well below the gap and above the vibrations, and the polarisability is by Clausius and Mossotti's relation. A single permittivity is a mean over directions, and the single index and the reflectance follow from the mean electronic permittivity. The principal indices are listed lowest first, and the birefringence is their spread.", "Tensors have x along a and y in the plane of a and b, and a Born tensor is that of the atom at its site's listed position, with a row for each direction of the field. An element's sites are numbered in the structure's order.", "The structure's stability wasn't tested in HSE06.", "The remaining notes are on the crystal's structure and ground state.", "In our tests on oxides of divalent Mn or Ni, the gap in r²SCAN with a U was mostly too narrow, by up to 1.8 eV.", "r²SCAN+U can choose the wrong magnetic order, or give one to a crystal that really has none."], "caution": "Some of these results are doubtful; see the notes after them.", "structure": {"cell": {"a": 6.074, "c": 15.031}, "sites": [["Mg", "3a", 0, 0, 0], ["Mn", "3a", 0, 0, 0.2169], ["Mn", "3a", 0, 0, 0.5994], ["Mn", "9b", 0.1616, 0.8384, 0.4307], ["O", "3a", 0, 0, 0.3475], ["O", "9b", 0.1501, 0.8499, 0.7017], ["O", "9b", 0.1832, 0.8168, 0.1679], ["F", "3a", 0, 0, 0.8714]], "relaxed_in": "r²SCAN+U (U = 1.7 eV on Mn)", "starting_structure": "a calculated one from the Materials Project"}, "values": {"electronic_permittivity": 4.31, "refractive_index": 2.08, "principal_refractive_indices": [2.002, 2.111, 2.111], "birefringence": 0.109, "reflectance_below_the_gap": 0.122, "electronic_polarisability_Å3_per_formula_unit": 20.0, "electronic_permittivity_tensor": [[4.46, 0, 0], [0, 4.46, 0], [0, 0, 4.01]], "born_charges_e": [{"site": "Mg", "mean": 2.25, "tensor": [[2.27, 0, 0], [0, 2.27, 0], [0, 0, 2.22]]}, {"site": "Mn1", "mean": 2.28, "tensor": [[2.15, 0, 0], [0, 2.15, 0], [0, 0, 2.53]]}, {"site": "Mn2", "mean": 2.32, "tensor": [[1.69, 0, 0], [0, 1.69, 0], [0, 0, 3.57]]}, {"site": "Mn3", "mean": 2.98, "tensor": [[3.52, -0.23, -0.95], [-0.23, 3.26, 0.55], [-0.32, 0.18, 2.16]]}, {"site": "O1", "mean": -2.19, "tensor": [[-1.97, 0, 0], [0, -1.97, 0], [0, 0, -2.63]]}, {"site": "O2", "mean": -2.06, "tensor": [[-1.91, -0.55, 0.07], [-0.55, -2.54, -0.04], [0.17, -0.1, -1.73]]}, {"site": "O3", "mean": -2.0, "tensor": [[-1.98, -0.23, 0.36], [-0.23, -2.25, -0.21], [0.26, -0.15, -1.76]]}, {"site": "F", "mean": -1.41, "tensor": [[-1.28, 0, 0], [0, -1.28, 0], [0, 0, -1.67]]}]}, "ground_state": {"method": "r²SCAN+U", "program": "dft", "energy_above_hull_meV_per_atom": 53, "magnetic_order": "antiferromagnetic"}, "notes_on_the_results": {"notes": ["Where the gap without exact exchange is narrow or closed, as it is here, HSE06's electronic permittivity can be far off."]}, "run_times": {"this_property": ["HSE06 single point (28 atoms, 36 k-points, spin-polarised): 5.5 min on 16 vCPUs (Intel Xeon).", "HSE06 DFPT permittivity and Born charges with their ground state (28 atoms, 36 k-points, further k-points of its own for the field's response, spin-polarised): 3.6 min on 32 vCPUs (AMD EPYC).", "Together these used 3.4 vCPU-hours."]}}